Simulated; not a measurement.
{"formula": "Tl3La3US8", "space_group": "R-3m", "property": "Bader charges", "method": {"name": "r²SCAN+rVV10, with Bader's analysis of the density", "program": "our DFT code", "known_error": "In our tests on over 100 crystals, our DFT code's and VASP's mean charges of an element differed by 0.01 e in the median, and by about 0.3 e at most, in perchlorates, where our DFT code's match a calculation with all the electrons."}, "notes": ["A Bader charge is not an oxidation state: in a salt it's usually smaller, and in an alloy it also counts how the atoms share the space.", "Our own script averages the atoms' charges, and gives any maximum of the density on a bond between two like atoms of a non-metal or metalloid to those atoms.", "The values leave out spin–orbit coupling.", "The remaining notes are on the crystal's structure and ground state.", "A partly filled 5f shell has several states in r²SCAN, and a calculation can end in one that is up to 0.1 eV per atom above the lowest, with another gap and another ranking of the magnetic orders.", "The ground state's moments on uranium are the spins alone, without the orbital moments that spin–orbit coupling brings. The real moments on uranium, and their order, may be quite different, or they may vanish.", "r²SCAN puts the filled 5f levels of uranium too high and the empty ones too low, so the real gap may be much wider than r²SCAN's.", "With spin–orbit coupling a gap in r²SCAN+rVV10 is usually too narrow, so it needn't be nearer the real one than the gap without.", "r²SCAN+rVV10 can choose the wrong magnetic order, or give one to a crystal that really has none."], "caution": "The crystal's structure or ground state is in some doubt; see the notes after the results.", "structure": {"cell": {"a": 8.436, "c": 22.074}, "sites": [["Tl", "9d", 0.5, 0, 0.5], ["La", "9e", 0.5, 0, 0], ["U", "3a", 0, 0, 0], ["S", "6c", 0, 0, 0.2641], ["S", "18h", 0.1576, 0.8424, 0.0663]], "relaxed_in": "r²SCAN+rVV10", "starting_structure": "a calculated one from the Alexandria database"}, "values": {"mean_charges_e": {"Tl": 0.61, "La": 1.91, "U": 2.12, "S": -1.21}, "mean_basin_volumes_Å3": {"Tl": 32.2, "La": 21.5, "U": 19.8, "S": 32.4}}, "ground_state": {"method": "r²SCAN+rVV10", "program": "our DFT code", "energy_above_hull_meV_per_atom": 65, "magnetic_order": "antiferromagnetic"}, "notes_on_the_results": {"notes": ["The basins leave out 3% of the cell, where the density is under 0.001 electrons per bohr³.", "The remaining notes are on the crystal's structure and ground state.", "A distortion to a lower symmetry strains the crystal by up to 0.2%, which is averaged out in the structure that is given.", "The ground state's band edges weren't searched for again with spin–orbit coupling, so its gap with that may be too wide."]}, "run_times": {"this_property": ["Our DFT code, r²SCAN+rVV10 single point with Bader charges (30 atoms, 60 k-points, spin-polarised): 22 min on 16 vCPUs (Intel Xeon)."]}}